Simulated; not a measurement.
{"capacitor": "A film of tetragonal (P4mm) PbZr₀.₅Ti₀.₅O₃ (001), 16 cation planes thick, ending in (Zr,Ti)O₂ below and PbO above, at the polar bulk's lattice, between Pd(001) electrodes", "model": "It's a periodic stack at 0 K, which starts as one domain with abrupt, coherent interfaces, though the search may move their outermost anions. One slab of the electrode joins the film's top to the next image's bottom, which shorts the capacitor. The cell's area is 31.8 Å², each plane has 2 of the film's cations, and the electrodes are strained onto it. The alloy is one ordered arrangement, with the same composition in every layer, so its gap can differ from a random alloy's. All but three planes at each face of the film move sideways as one, so in its middle the octahedra can't tilt, nor the film polarise in its plane. Each electrode is centred on the fourfold axis of a simple perovskite's cell, and the stack is held to whatever symmetry it has.", "method": "Plane-wave PAW DFT in VASP 6.6.1 at 520 eV, with 4 irreducible k-points, Gaussian smearing of 0.15 eV and no spin. For each face the learned potential PET-MAD proposed structures, from the registries that keep a simple perovskite's fourfold axis, at one orientation of the electrode. Where it found several low ones, they were ranked by three DFT steps each, in a film of 9 cation planes whose middle was held as in the bulk. The whole stack's atoms and its third cell vector were then relaxed in r²SCAN+rVV10, with PET-MAD proposing the steps. Every other method is a single point on that structure. A barrier is the distance from the Fermi level to the film's band edge, extrapolated to its outermost cations along the straight line of the electrostatic potential at its middle's atoms, whose slope is the field. In a polar (001) fluorite that line is fitted with a tail from each face, which falls to 31% a plane, so its field is the one that the middle would have without the faces' distortions. r²SCAN+rVV10's edges are those of a crystal that repeats the film's middle, on a Γ-centred mesh and without spin–orbit coupling. Each other method's edges are those, moved by its difference from r²SCAN+rVV10 in the bulk. r²SCAN+rVV10, PBEsol, LDA and RPBE, whose gaps are too small, are each self-consistent in the whole stack, as is TASK, whose gap is wider. The values with HSE06's edges keep r²SCAN+rVV10's potential and Fermi level in the stack. HSE06's shift of the bulk's edges is calculated with the PAW file Pb_d, and everything else with Pb_d_GW. The polarisation is the Berry phase of the crystal that repeats the middle, and the displacement field adds the electrons' response to the film's field, by PBEsol's optical permittivity. A layer's offset is null where it lacks a fifth or more of the bulk's anions. A contact is a pair within 1.2 times the sum of its covalent radii, and isn't a bond where anions lie between two metals.", "known_errors": "These ideal interfaces miss our marks against measured ones, which are rough, oxidised and full of defects. Our 52 barriers with HSE06's edges are a mean of 0.6 eV (28%) off, counting three that we couldn't calculate as wholly wrong, and their changes between electrodes 0.47 eV (94%), with 71% of signs right. In GaN the Fermi level always came out too near the valence band, by up to 1.2 eV. In our own tests, HSE06 in the whole stack differed from its edges alone by a mean of 0.15 eV, and by up to 0.7 (25%). An electrode twice as thick moved two stacks' barriers by up to 0.07 eV (3%), and Quantum ESPRESSO matched VASP's PBEsol barriers to a mean of 0.01 eV (under 1%). The barriers' changes on switching also miss our mark. Eight are a mean of 0.7 eV (130%) from measured ones, which is worse than guessing no change. SrRuO₃'s screening length on BaTiO₃ is 2.1 and 3.4 times two measured ones. An electrode twice as thick moved two stacks' changes by 0.05 eV (14 and 10%). The four built-in voltages that we checked against measurements were a mean of 1.3 V (about 190%) off, and two had the wrong sign. These energies have no measured values to be checked against. Faces of nearly the same energy can have very different barriers, and the search can miss a lower one. Between HfO₂, Hf₀.₅Zr₀.₅O₂ and ZrO₂ on one electrode, beyond the usual shift between those films, 30% of the barriers differed by over 0.25 eV (14% of their mean), and the worst by 2.5 eV, which can reverse the change on switching. So such a difference may come from the face that was found, and not from the film or electrode.", "numerical_checks": {"polarised_upwards": "The relaxation took 7 DFT points, and left a largest force of 0.029 eV/Å. A single point with spin ended with moments of up to 0.41 µB, on Pd, and an energy 0.172 eV a cell lower. A finer k-mesh moves PBEsol's barriers by up to 0.050 eV (2.1% of its gap), and the voltage across the film from 0.250 to 0.184 V (by 27%). Spin moves r²SCAN+rVV10's barriers by up to 0.055 eV (2.0% of its gap), and the voltage across the film from 0.211 to 0.143 V (by 33%).", "polarised_downwards": "The relaxation took 5 DFT points, and left a largest force of 0.013 eV/Å. A single point with spin ended with moments of up to 0.43 µB, on Pd, and an energy 0.187 eV a cell lower. A finer k-mesh moves PBEsol's barriers by up to 0.012 eV (0.5% of its gap), and the voltage across the film from 1.156 to 1.170 V (by 1%). Spin moves r²SCAN+rVV10's barriers by up to 0.019 eV (0.7% of its gap), and the voltage across the film from 1.178 to 1.209 V (by 3%)."}, "doubts": ["Some of these results are doubtful; see the notes after them."], "the_film's_bulk": {"lattice": "stress-free", "atoms_in_its_cell": 10, "that_cell's_r²SCAN+rVV10_edges_A": [5.64, 5.64, 4.257], "angles_deg": [90.0, 90.0, 90.0], "gaps_eV": {"r²SCAN+rVV10": 2.8, "PBEsol": 2.39, "LDA": 2.34, "RPBE": 2.49, "TASK": 3.41, "HSE06": 3.51}, "the_polar_phase's_r²SCAN+rVV10_polarisation_across_the_film_uC_per_cm2": 84.5, "its_PBEsol_optical_permittivity": 6.25}, "the_electrodes": {"crystal": "fcc Pd", "face": "Pd(001)", "r²SCAN+rVV10_bulk_a_b_c_A": [3.899, 3.899, 3.899], "principal_strains_to_fit_the_film_percent": [2.3, 2.3], "atomic_planes": 5, "atoms_in_its_first_plane": {"Pd": 4}}, "on_switching": {"about": "Each electrode keeps one registry in both polarities, but its bonding can change. Symmetry holds its faces, which may be at a saddle point. The effective screening length is ε₀ times the barrier's change over the displacement field's, and is negative where that bonding outweighs the imperfect screening.", "the_bottom_electrode": {"electron_barrier_with_the_polarisation_pointing_away_less_towards_it_eV": {"r²SCAN+rVV10": 1.26, "PBEsol": 1.15, "LDA": 1.15, "RPBE": 1.19, "TASK": 1.47, "the_methods_agree_in_sign": "yes", "PBEsol_on_a_finer_k-mesh": 1.18, "r²SCAN+rVV10_with_spin": 1.33}, "r²SCAN+rVV10_effective_screening_length_A": 0.069}, "the_top_electrode": {"electron_barrier_with_the_polarisation_pointing_away_less_towards_it_eV": {"r²SCAN+rVV10": -0.29, "PBEsol": -0.25, "LDA": -0.24, "RPBE": -0.24, "TASK": -0.32, "the_methods_agree_in_sign": "yes", "PBEsol_on_a_finer_k-mesh": -0.19, "r²SCAN+rVV10_with_spin": -0.27}, "r²SCAN+rVV10_effective_screening_length_A": -0.016}, "built-in_voltage_as_the_top's_electron_barrier_less_the_bottom's_interpolated_to_no_displacement_field_V": {"r²SCAN+rVV10": 0.73, "PBEsol": 0.74, "LDA": 0.74, "RPBE": 0.74, "TASK": 0.81, "the_methods_agree_in_sign": "yes"}, "mean_of_the_two_electron_barriers_upwards_less_downwards_eV": {"r²SCAN+rVV10": 0.78, "PBEsol": 0.7, "LDA": 0.69, "RPBE": 0.71, "TASK": 0.89, "the_methods_agree_in_sign": "yes"}, "energy_polarised_upwards_less_downwards_J_per_m2": {"r²SCAN+rVV10": -1.09, "PBEsol": -1.02, "LDA": -0.81, "RPBE": -1.7, "the_methods_agree_in_sign": "yes", "PBEsol_on_a_finer_k-mesh": -0.98, "r²SCAN+rVV10_with_spin": -1.08}, "r²SCAN+rVV10_voltage_on_the_top_electrode_that_would_make_both_equally_stable_to_first_order_V": 0.68}, "polarised_upwards": {"outcome": "It stays polar, with 102% of the bulk's polarisation across its middle.", "between_the_outermost_cation_planes_A": 32.29, "barriers_at_the_bottom_and_top_eV": {"HSE06's edges on r²SCAN+rVV10's line-up": {"for_electrons": [2.12, 2.34], "for_holes": [1.38, 1.17]}, "r²SCAN+rVV10": {"for_electrons": [1.82, 2.03], "for_holes": [0.98, 0.77]}, "PBEsol": {"for_electrons": [1.53, 1.78], "for_holes": [0.86, 0.61]}, "LDA": {"for_electrons": [1.49, 1.73], "for_holes": [0.85, 0.61]}, "RPBE": {"for_electrons": [1.6, 1.83], "for_holes": [0.88, 0.66]}, "TASK": {"for_electrons": [2.17, 2.35], "for_holes": [1.24, 1.05]}, "PBEsol_on_a_finer_k-mesh": {"for_electrons": [1.55, 1.73], "for_holes": [0.84, 0.66]}, "r²SCAN+rVV10_with_spin": {"for_electrons": [1.88, 2.02], "for_holes": [0.92, 0.78]}}, "r²SCAN+rVV10_in_the_middle": {"upward_polarisation_of_its_structure_at_no_field_uC_per_cm2": 86.6, "upward_displacement_field_uC_per_cm2": 86.9, "strain_across_the_film_percent": 0.3}, "r²SCAN+rVV10_cation_planes_from_the_bottom": {"height_A": [0.0, 2.31, 4.23, 6.59, 8.5, 10.86, 12.77, 15.14, 17.05, 19.41, 21.32, 23.68, 25.59, 27.95, 29.87, 32.29], "cations'_offset_above_their_layer's_anions_A": [0.35, 0.46, 0.37, 0.5, 0.37, 0.5, 0.37, 0.5, 0.37, 0.5, 0.37, 0.5, 0.37, 0.5, 0.37, 0.56], "that_offset_in_the_bulk_A": [0.36, 0.48, 0.36, 0.48, 0.36, 0.48, 0.36, 0.48, 0.36, 0.48, 0.36, 0.48, 0.36, 0.48, 0.36, 0.48], "states_at_the_Fermi_level_per_eV_and_cation": [0.039, 0.0039, 0.0006, 0.00017, 1.3e-05, 1e-05, 8.3e-07, 2.2e-06, 2.4e-06, 2.6e-05, 5e-05, 0.00035, 0.00075, 0.0062, 0.014, 0.14], "cations'_mean_Bader_charge_e": [2.39, 1.41, 2.45, 1.4, 2.45, 1.4, 2.45, 1.4, 2.45, 1.4, 2.45, 1.4, 2.45, 1.4, 2.44, 1.02]}, "r²SCAN+rVV10_interfaces": {"bottom": {"outermost_cations_to_the_electrode's_first_plane_A": 2.41, "that_plane's_buckling_A": 0.0, "outermost_non-metals'_heights_beyond_those_cations_A": {"O": [0.35, 0.35, 0.35, 0.35]}, "contacts_from_the_film_to_the_electrode": [{"pair": "O–Pd", "per_nm2": 12.6, "shortest_and_mean_A": [2.06, 2.06]}, {"pair": "Zr–Pd", "per_nm2": 12.6, "shortest_and_mean_A": [3.1, 3.1]}, {"pair": "Ti–Pd", "per_nm2": 12.6, "shortest_and_mean_A": [3.15, 3.15]}], "Bader_charge_of_the_electrode's_nearer_half_e_per_nm2": 1.74, "outermost_non-metals'_mean_Bader_charges_e": {"O": -1.15}, "search": "Of 8 structures relaxed on PET-MAD, no other was distinct and low enough to try in DFT."}, "top": {"outermost_cations_to_the_electrode's_first_plane_A": 2.1, "that_plane's_buckling_A": 0.0, "outermost_non-metals'_heights_beyond_those_cations_A": {"O": [-0.65, -0.46]}, "contacts_from_the_film_to_the_electrode": [{"pair": "Pb–Pd", "per_nm2": 25.2, "shortest_and_mean_A": [2.89, 2.9]}], "Bader_charge_of_the_electrode's_nearer_half_e_per_nm2": -1.52, "outermost_non-metals'_mean_Bader_charges_e": {"O": -1.17}, "search": "PET-MAD relaxed 8 structures, and DFT tried 2. In J/m² over the chosen one, as the mean of both polarities, they had 0.00, 0.01 in r²SCAN+rVV10, roughly, and 0.00, 0.11 on PET-MAD."}}, "r²SCAN+rVV10_structure": {"formula": "Ti8O48Zr8Pb16Pd20", "cell_A": [[5.64, 0.0, 0.0], [0.0, 5.64, 0.0], [-2.82, 0.0, 44.361]], "only_these_atoms_are_printed": "those from 0.7 Å inside the outermost cations' planes to 3.7 Å outside", "atoms_x_y_z_A": "Pd 4.24 4.22 -2.41; Pd 1.40 4.22 -2.41; Pd 4.24 1.42 -2.41; Pd 1.40 1.42 -2.41; O 1.36 4.18 -0.35; O 1.36 1.46 -0.35; O 4.28 1.46 -0.35; O 4.28 4.18 -0.35; Zr 2.82 0.00 -0.04; Ti 0.00 2.82 0.04; O 0.00 2.82 31.64; O 2.82 0.00 31.82; Pb 0.00 0.00 32.29; Pb 2.82 2.82 32.29; Pd 1.41 4.23 34.39; Pd 4.23 4.23 34.39; Pd 1.41 1.41 34.39; Pd 4.23 1.41 34.39"}}, "polarised_downwards": {"outcome": "It stays polar, with 89% of the bulk's polarisation across its middle.", "between_the_outermost_cation_planes_A": 31.39, "barriers_at_the_bottom_and_top_eV": {"HSE06's edges on r²SCAN+rVV10's line-up": {"for_electrons": [0.87, 2.04], "for_holes": [2.66, 1.48]}, "r²SCAN+rVV10": {"for_electrons": [0.56, 1.74], "for_holes": [2.25, 1.07]}, "PBEsol": {"for_electrons": [0.38, 1.54], "for_holes": [2.02, 0.87]}, "LDA": {"for_electrons": [0.33, 1.49], "for_holes": [2.01, 0.85]}, "RPBE": {"for_electrons": [0.41, 1.59], "for_holes": [2.09, 0.91]}, "TASK": {"for_electrons": [0.7, 2.03], "for_holes": [2.72, 1.38]}, "PBEsol_on_a_finer_k-mesh": {"for_electrons": [0.37, 1.54], "for_holes": [2.03, 0.86]}, "r²SCAN+rVV10_with_spin": {"for_electrons": [0.54, 1.75], "for_holes": [2.27, 1.06]}}, "upward_field_in_the_film_MV_per_cm": {"r²SCAN+rVV10": 3.8, "PBEsol": 3.7, "LDA": 3.7, "RPBE": 3.8, "TASK": 4.2}, "r²SCAN+rVV10_in_the_middle": {"upward_polarisation_of_its_structure_at_no_field_uC_per_cm2": -75.6, "upward_displacement_field_uC_per_cm2": -73.5, "strain_across_the_film_percent": -0.8}, "r²SCAN+rVV10_cation_planes_from_the_bottom": {"height_A": [0.0, 1.88, 4.14, 6.06, 8.36, 10.28, 12.59, 14.5, 16.81, 18.73, 21.03, 22.95, 25.26, 27.15, 29.47, 31.39], "cations'_offset_above_their_layer's_anions_A": [-0.36, -0.37, -0.32, -0.42, -0.32, -0.42, -0.32, -0.42, -0.32, -0.42, -0.31, -0.42, -0.31, -0.41, -0.34, -0.8], "that_offset_in_the_bulk_A": [-0.36, -0.48, -0.36, -0.48, -0.36, -0.48, -0.36, -0.48, -0.36, -0.48, -0.36, -0.48, -0.36, -0.48, -0.36, -0.48], "states_at_the_Fermi_level_per_eV_and_cation": [0.089, 0.021, 0.0095, 0.00052, 0.00021, 3.6e-05, 1.3e-05, 3.8e-06, 2.1e-06, 5.3e-06, 3e-05, 8.6e-05, 0.00061, 0.0017, 0.015, 0.068], "cations'_mean_Bader_charge_e": [2.27, 1.4, 2.46, 1.4, 2.46, 1.4, 2.46, 1.4, 2.46, 1.4, 2.46, 1.4, 2.46, 1.39, 2.44, 1.28]}, "r²SCAN+rVV10_interfaces": {"bottom": {"outermost_cations_to_the_electrode's_first_plane_A": 2.02, "that_plane's_buckling_A": 0.0, "outermost_non-metals'_heights_beyond_those_cations_A": {"O": [-0.36, -0.36, -0.36, -0.36]}, "contacts_from_the_film_to_the_electrode": [{"pair": "O–Pd", "per_nm2": 12.6, "shortest_and_mean_A": [2.38, 2.38]}, {"pair": "Zr–Pd", "per_nm2": 12.6, "shortest_and_mean_A": [2.84, 2.84]}, {"pair": "Ti–Pd", "per_nm2": 12.6, "shortest_and_mean_A": [2.84, 2.84]}], "Bader_charge_of_the_electrode's_nearer_half_e_per_nm2": -1.84, "outermost_non-metals'_mean_Bader_charges_e": {"O": -1.23}, "search": "Of 8 structures relaxed on PET-MAD, no other was distinct and low enough to try in DFT."}, "top": {"outermost_cations_to_the_electrode's_first_plane_A": 2.34, "that_plane's_buckling_A": 0.0, "outermost_non-metals'_heights_beyond_those_cations_A": {"O": [0.31, 1.3]}, "contacts_from_the_film_to_the_electrode": [{"pair": "O–Pd", "per_nm2": 12.6, "shortest_and_mean_A": [2.24, 2.24]}, {"pair": "Pb–Pd", "per_nm2": 25.2, "shortest_and_mean_A": [3.07, 3.07]}], "this_face_has_reacted": "The electrode took 1 of the film's O in each cell, against 2 of its cations in a plane.", "Bader_charge_of_the_electrode's_nearer_half_e_per_nm2": 1.79, "outermost_non-metals'_mean_Bader_charges_e": {"O": -1.07}, "search": "PET-MAD relaxed 8 structures, and DFT tried 2. In J/m² over the chosen one, as the mean of both polarities, they had 0.00, 0.01 in r²SCAN+rVV10, roughly, and 0.00, 0.11 on PET-MAD."}}, "r²SCAN+rVV10_structure": {"formula": "O48Pb16Ti8Zr8Pd20", "cell_A": [[5.64, 0.0, 0.0], [0.0, 5.64, 0.0], [-2.82, 0.0, 43.323]], "only_these_atoms_are_printed": "those from 0.7 Å inside the outermost cations' planes to 3.7 Å outside", "atoms_x_y_z_A": "Pd 4.25 4.21 -2.02; Pd 1.39 4.21 -2.02; Pd 4.25 1.43 -2.02; Pd 1.39 1.43 -2.02; Zr 2.82 0.00 -0.03; Ti 0.00 2.82 0.03; O 4.28 1.46 0.36; O 4.28 4.18 0.36; O 1.36 4.18 0.36; O 1.36 1.46 0.36; Pb 0.00 0.00 31.39; Pb 2.82 2.82 31.39; O 2.82 0.00 31.70; O 0.00 2.82 32.69; Pd 1.40 4.22 33.73; Pd 4.24 4.22 33.73; Pd 1.40 1.42 33.73; Pd 4.24 1.42 33.73"}}, "notes_on_the_results": {"doubts": ["With the film polarised upwards, a finer k-mesh moves PBEsol's barriers by up to 0.050 eV (2.1% of its gap), and the voltage across the film from 0.250 to 0.184 V (by 27%).", "With the film polarised upwards, spin moves r²SCAN+rVV10's barriers by up to 0.055 eV (2.0% of its gap), and the voltage across the film from 0.211 to 0.143 V (by 33%).", "With the film polarised downwards, the top face reacted in the search and isn't abrupt, as the electrode took 1 of the film's O in each cell, against 2 of its cations in a plane."]}, "run_times": ["r²SCAN+rVV10 relaxation of the film's bulk crystal in VASP (10 atoms): 1,257 s on 32 vCPUs (AMD EPYC).", "r²SCAN+rVV10, PBEsol, LDA, RPBE, TASK band edges of the film's bulk crystal in VASP (10 atoms): 85 s on 32 vCPUs (Intel Xeon).", "r²SCAN+rVV10, HSE06 band edges of the film's bulk crystal in VASP (10 atoms): 693 s on 32 vCPUs (Intel Xeon).", "r²SCAN+rVV10 Berry phases and PBEsol optical permittivity of the film's bulk crystal in VASP (10 atoms): 936 s on 32 vCPUs (AMD EPYC).", "r²SCAN+rVV10 relaxation of an electrode's bulk crystal in VASP (4 atoms): 240 s on 16 vCPUs (AMD EPYC).", "search for an interface's structure with the learned potential PET-MAD, 4 runs (54 to 56 atoms): 29 to 41 s each on 8 vCPUs (AMD EPYC, Intel Xeon).", "first relaxation of a capacitor with the learned potential PET-MAD, 4 runs (64 to 100 atoms): 15 to 23 s each on 8 vCPUs (AMD EPYC).", "r²SCAN+rVV10 relaxation of a capacitor in VASP, with steps from PET-MAD, 5 runs (64 to 100 atoms): 993 to 4,252 s each on 32 vCPUs (AMD EPYC, Intel Xeon).", "r²SCAN+rVV10 single point of a capacitor in VASP, with Bader charges by critic2, 2 runs (100 atoms): 940 to 1,029 s each on 32 vCPUs (AMD EPYC).", "PBEsol, LDA, RPBE single points of a capacitor in VASP, 2 runs (100 atoms): 951 to 1,215 s each on 32 vCPUs (AMD EPYC, Intel Xeon).", "PBEsol single point of a capacitor in VASP, 2 runs (100 atoms): 1,130 to 1,577 s each on 32 vCPUs (AMD EPYC, Intel Xeon).", "r²SCAN+rVV10 single point of a capacitor with spin in VASP, 2 runs (100 atoms): 2,309 to 3,227 s each on 32 vCPUs (AMD EPYC).", "TASK single point of a capacitor in VASP, 2 runs (100 atoms): 811 to 991 s each on 32 vCPUs (AMD EPYC, Intel Xeon).", "r²SCAN+rVV10 band edges and Berry phase of a crystal that repeats the film's middle in VASP, 2 runs (10 atoms): 107 to 111 s each on 32 vCPUs (AMD EPYC, Intel Xeon)."]}